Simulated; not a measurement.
{"material": "amorphous Si₅₈La₂₅Al₁₇ oxynitride with 45% N", "family": "silicate glasses and oxynitrides", "design": {"base": "Si", "second": "La", "second_percent": 25, "third": "Al", "third_percent": 17, "fourth": null, "fourth_percent": 0, "nitrogen": 45}, "nominal_atomic_percent": {"Al": 6.91, "La": 10.16, "N": 26.72, "O": 32.65, "Si": 23.57}, "method": "One cell of this glass, which learned potentials quenched from the melt and DFT then relaxed. One cell's values scatter about the glass's. Springs kept the hot anions from pairing. So fast a quench leaves more disorder than a real glass has, and the composition may really crystallise or unmix. VASP then calculated the cells in r²SCAN+rVV10 at one k-point, without spin. A learned potential proposes how the ions follow a strain or a field, and directions in which it slides are pinned. That can leave one cell's modulus a fifth too high. The moduli are Voigt's averages, an upper bound. Neighbours are counted within 1.32 times the cation's usual distance to its three nearest anions, and their means are over the cations. The mean bond length averages each kind of bond's median. The formation energy is from the elements' crystals and molecules, with no correction. The electrons' responses are plain r²SCAN's. The spectrum is of independent electrons on a finer mesh, with the empty bands raised by HSE06's shift. Tauc's line is fitted where α is 30,000 to 200,000 per cm, and no gap is given where it ends well below the cells' lowest transitions. The index is at 633 nm, from ε∞ in a finite field, with that spectrum's dispersion.", "check_against_measurements": {"summary": "Against measurements on dense films and bulk glasses of oxides and oxynitrides, this method's mean error, and its root-mean-square error in a change, were: density 1% low and 5% (45 cases); Young's modulus 18% low and 21% (29 cases); index 1% high and 3% (34 cases); dielectric constant κ 3% low and 37% (76 cases); Tauc gap 13% low and 23% (31 cases, and 1 with no value). Over amorphous materials of all sorts, they were 1% high and 2% for 50 bond lengths, and 1% high and 13% for 53 coordination numbers. No formation energy or thermal conductivity was compared.", "properties": {"density": {"bar": "met", "least_change_taken_as_resolved": "12%"}, "Young's modulus": {"bar": "missed, with an error in a change of 21% (23% among films), against a bar of 11% and 64% for predicting no change", "least_change_taken_as_resolved": "26%"}, "refractive index": {"bar": "missed, with an error in a change of 4.1% among films, against a bar of 3.5% and 19% for predicting no change", "least_change_taken_as_resolved": "7%"}, "dielectric constant κ": {"bar": "missed, with an error in a change of 37% (45% among films), against a bar of 15% and 90% for predicting no change", "least_change_taken_as_resolved": "57%"}, "Tauc gap": {"bar": "missed, with an error in a change of 23%, against a bar of 9% and 39% for predicting no change", "least_change_taken_as_resolved": "26%"}, "mean bond length": {"bar": "missed, with an error in a change of 2.7% among films, against a bar of 2% and 22% for predicting no change", "least_change_taken_as_resolved": "4%"}, "mean coordination number": {"bar": "missed, with an error in a change of 13% (15% among films), against a bar of 10% and 69% for predicting no change", "least_change_taken_as_resolved": "17%"}}}, "atoms_in_the_cell": {"Al": 7, "La": 11, "N": 28, "O": 33, "Si": 24}, "density_g_per_cm3": 4.248, "youngs_modulus_gpa": 149.769, "mean_coordination": 5.071, "mean_bond_length_angstrom": 2.095, "formation_energy_ev_per_atom": -2.353, "static_dielectric_constant": 15.46, "refractive_index": 1.981, "tauc_gap_ev": 4.594, "bulk_modulus_gpa": 112.625, "shear_modulus_gpa": 58.578, "electronic_dielectric_constant": 3.818, "hse06_gap_between_levels_at_gamma_ev": 4.349, "failures": [], "structure_from_the_learned_potential": {"cubic_cell_side_angstrom": 10.906, "positions_angstrom": {"Al": [[1.769, 3.398, 9.818], [10.554, 6.379, 0.674], [9.704, 6.464, 3.669], [1.753, 2.581, 7.114], [10.31, 10.873, 4.527], [7.092, 2.227, 8.615], [7.602, 9.008, 8.409]], "La": [[6.994, 5.959, 7.799], [5.362, 3.741, 10.841], [1.821, 9.156, 8.519], [2.663, 0.128, 5.433], [10.499, 5.906, 7.972], [4.228, 6.997, 3.439], [5.372, 7.786, 10.764], [7.734, 2.314, 3.187], [8.214, 8.933, 2.254], [10.255, 1.287, 8.606], [1.439, 9.021, 1.722]], "N": [[8.057, 9.174, 10.238], [1.383, 6.217, 1.502], [6.969, 0.698, 4.918], [10.179, 10.04, 0.88], [5.025, 0.058, 3.14], [9.262, 10.305, 5.988], [4.573, 3.971, 5.413], [3.981, 10.482, 8.448], [10.157, 4.585, 0.34], [8.42, 7.868, 7.339], [3.303, 0.628, 1.492], [8.65, 5.976, 9.454], [8.691, 7.748, 4.564], [6.751, 7.041, 2.654], [9.708, 2.121, 1.498], [4.807, 9.997, 5.867], [3.646, 2.034, 7.202], [8.251, 1.902, 7.15], [9.677, 2.665, 4.905], [0.686, 3.365, 8.413], [6.172, 6.291, 5.303], [1.68, 3.252, 5.385], [3.088, 2.076, 9.896], [7.262, 4.909, 0.815], [5.728, 10.171, 0.334], [0.494, 3.866, 2.911], [2.922, 5.059, 3.555], [0.537, 6.479, 4.219]], "O": [[2.791, 7.653, 10.592], [1.257, 2.595, 0.509], [2.099, 6.756, 8.134], [8.602, 5.11, 3.266], [9.731, 7.192, 1.999], [2.559, 5.034, 10.122], [7.835, 0.823, 9.6], [10.724, 7.787, 10.456], [6.932, 10.468, 7.466], [8.934, 4.616, 6.882], [9.227, 0.11, 3.154], [2.388, 8.264, 3.782], [5.516, 1.731, 9.269], [3.387, 4.498, 7.712], [5.832, 8.527, 8.33], [4.018, 8.784, 1.709], [1.14, 0.855, 7.157], [7.76, 3.431, 9.737], [0.265, 9.371, 4.091], [3.444, 2.267, 3.733], [10.4, 9.851, 8.957], [7.221, 3.624, 5.277], [5.945, 3.656, 7.759], [0.693, 1.137, 4.085], [5.377, 2.428, 1.806], [2.003, 8.927, 6.123], [4.743, 6.116, 9.14], [4.192, 5.926, 1.055], [10.776, 7.904, 6.23], [6.092, 4.537, 3.209], [7.853, 0.347, 1.233], [1.611, 10.739, 10.573], [6.415, 8.938, 4.173]], "Si": [[4.505, 3.475, 7.03], [5.234, 9.866, 7.475], [7.26, 5.454, 2.38], [9.509, 0.512, 1.558], [10.795, 3.347, 1.372], [0.362, 2.775, 4.339], [8.511, 4.702, 10.535], [3.234, 5.782, 8.659], [8.645, 3.245, 6.082], [9.257, 8.527, 6.053], [9.836, 9.199, 10.33], [6.027, 4.657, 4.85], [2.708, 6.226, 0.463], [1.072, 8.115, 4.926], [5.818, 10.434, 4.594], [4.04, 1.261, 8.701], [4.598, 10.29, 1.575], [7.244, 10.705, 10.706], [7.037, 7.403, 4.371], [3.102, 3.719, 4.52], [1.339, 5.417, 3.115], [7.888, 0.412, 6.287], [2.331, 1.158, 0.189], [4.299, 1.54, 2.594]]}}, "structure_relaxed_by_dft": {"cubic_cell_side_angstrom": 10.898, "positions_angstrom": {"Al": [[1.751, 3.395, 9.821], [10.539, 6.381, 0.65], [9.693, 6.455, 3.659], [1.752, 2.588, 7.115], [10.306, 10.883, 4.53], [7.086, 2.232, 8.615], [7.603, 9.001, 8.411]], "La": [[7.007, 5.936, 7.806], [5.329, 3.752, 10.825], [1.803, 9.144, 8.496], [2.686, 0.15, 5.439], [10.507, 5.91, 7.961], [4.225, 7.001, 3.461], [5.385, 7.783, 10.767], [7.694, 2.315, 3.167], [8.228, 8.947, 2.28], [10.243, 1.29, 8.586], [1.412, 8.974, 1.696]], "N": [[8.047, 9.17, 10.248], [1.383, 6.214, 1.496], [6.974, 0.693, 4.909], [10.168, 10.061, 0.879], [5.007, 0.052, 3.15], [9.262, 10.299, 5.993], [4.575, 3.951, 5.406], [3.968, 10.464, 8.448], [10.165, 4.582, 0.332], [8.413, 7.854, 7.337], [3.294, 0.622, 1.493], [8.676, 6.011, 9.49], [8.688, 7.732, 4.57], [6.75, 7.038, 2.647], [9.666, 2.149, 1.49], [4.808, 9.988, 5.869], [3.641, 2.018, 7.195], [8.229, 1.907, 7.144], [9.679, 2.626, 4.914], [0.68, 3.377, 8.403], [6.175, 6.28, 5.307], [1.684, 3.251, 5.384], [3.076, 2.072, 9.89], [7.248, 4.869, 0.813], [5.716, 10.161, 0.334], [0.498, 3.86, 2.915], [2.924, 5.065, 3.551], [0.531, 6.479, 4.214]], "O": [[2.799, 7.645, 10.567], [1.249, 2.585, 0.521], [2.117, 6.746, 8.107], [8.599, 5.098, 3.244], [9.74, 7.196, 1.991], [2.561, 5.032, 10.11], [7.831, 0.832, 9.611], [10.752, 7.82, 10.463], [6.926, 10.457, 7.462], [8.945, 4.617, 6.867], [9.225, 0.146, 3.158], [2.37, 8.26, 3.758], [5.508, 1.729, 9.262], [3.394, 4.486, 7.704], [5.828, 8.512, 8.337], [4.014, 8.766, 1.709], [1.144, 0.855, 7.164], [7.759, 3.463, 9.695], [0.231, 9.36, 4.07], [3.439, 2.273, 3.722], [10.378, 9.853, 8.945], [7.229, 3.62, 5.262], [5.95, 3.645, 7.746], [0.712, 1.131, 4.067], [5.376, 2.42, 1.8], [2.003, 8.935, 6.1], [4.759, 6.078, 9.149], [4.193, 5.915, 1.06], [10.776, 7.898, 6.236], [6.08, 4.534, 3.205], [7.834, 0.354, 1.251], [1.602, 10.726, 10.55], [6.405, 8.921, 4.168]], "Si": [[4.506, 3.458, 7.02], [5.228, 9.85, 7.477], [7.248, 5.445, 2.369], [9.497, 0.536, 1.562], [10.787, 3.349, 1.38], [0.372, 2.767, 4.337], [8.51, 4.704, 10.534], [3.244, 5.767, 8.654], [8.644, 3.237, 6.077], [9.251, 8.518, 6.056], [9.82, 9.209, 10.329], [6.022, 4.649, 4.85], [2.71, 6.226, 0.465], [1.059, 8.117, 4.908], [5.82, 10.418, 4.593], [4.033, 1.25, 8.697], [4.59, 10.276, 1.577], [7.235, 10.696, 10.71], [7.038, 7.39, 4.371], [3.102, 3.723, 4.514], [1.341, 5.417, 3.112], [7.887, 0.413, 6.288], [2.321, 1.15, 0.191], [4.291, 1.532, 2.592]]}}, "run_times": ["melt and quench on the learned potential PET-MAD-S 1.6 (with VASP's single points, to correct its pressure), 6 runs (96 to 103 atoms): 3,045 to 7,411 s each on 4 vCPUs (AMD EPYC, Intel Xeon).", "r²SCAN+rVV10 relaxation in VASP, 6 runs (96 to 103 atoms): 266 to 1,409 s each on 16 vCPUs (AMD EPYC, Intel Xeon).", "r²SCAN response to a field in VASP, 4 runs (101 to 103 atoms): 1,020 to 2,012 s each on 16 vCPUs (AMD EPYC, Intel Xeon).", "r²SCAN+rVV10 force constants in VASP, 4 runs (101 to 103 atoms): 706 to 1,376 s each on 16 vCPUs (AMD EPYC).", "r²SCAN+rVV10 elastic constants in VASP, 6 runs (96 to 103 atoms): 796 to 1,820 s each on 16 vCPUs (AMD EPYC, Intel Xeon).", "HSE06 levels in VASP, 4 runs (101 to 103 atoms): 206 to 252 s each on 16 vCPUs (AMD EPYC, Intel Xeon).", "r²SCAN optical spectrum in VASP, 4 runs (101 to 103 atoms): 872 to 1,047 s each on 16 vCPUs (AMD EPYC)."]}